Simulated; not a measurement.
{"formula": "ZrTiSb2", "space_group": "P2_1", "property": "electric field gradients and quadrupole couplings", "method": {"name": "r²SCAN", "program": "dft", "known_error": "In our tests on 74 crystals, 83 quadrupole couplings of various elements lay typically 10% from the measured ones, and within 25% four times in five, though small ones can be far off."}, "notes": ["The gradients are for atoms at rest. Vzz is the tensor's principal value of largest size. A coupling is the size of eQVzz/h, for the isotope's tabulated quadrupole moment Q (Stone, IAEA, INDC(NDS)-0833, 2021). A site's number counts its element's sites in the structure's order.", "Spin–orbit coupling is left out, which can move the gradients at and beside Sb. In our tests it moved some heavy elements' by next to nothing, and Bi's in Bi₂Se₃ by over half."], "caution": "Some of these results are doubtful; see the notes after them.", "structure": {"cell": {"a": 5.541, "b": 5.554, "c": 5.546, "beta": 90.37}, "sites": [["Zr", "2a", 0.144, 0, 0.1079], ["Ti", "2a", 0.3581, 0.2835, 0.6096], ["Sb", "2a", 0.164, 0.7984, 0.59], ["Sb", "2a", 0.3464, 0.4848, 0.0976]], "relaxed_in": "r²SCAN", "starting_structure": "a calculated one from the Open Quantum Materials Database"}, "values": {"sites": {"Zr": {"Vzz_1e21_V_per_m2": 2.59, "asymmetry": 0.33, "isotope": "91Zr", "quadrupole_coupling_size_MHz": 11.0, "highest_NQR_line_MHz": 3.24}, "Ti": {"Vzz_1e21_V_per_m2": 1.64, "asymmetry": 0.29, "isotope": "49Ti", "quadrupole_coupling_size_MHz": 9.77, "highest_NQR_line_MHz": 2.08}, "Sb1": {"Vzz_1e21_V_per_m2": -10.3, "asymmetry": 0.24, "Vzz_axis": "at 49° to its shortest bond (to Ti)", "isotope": "121Sb", "quadrupole_coupling_size_MHz": 135, "highest_NQR_line_MHz": 40.0}, "Sb2": {"Vzz_1e21_V_per_m2": -6.56, "asymmetry": 0.79, "Vzz_axis": "at 23° to its shortest bond (to Ti)", "isotope": "121Sb", "quadrupole_coupling_size_MHz": 86.1, "highest_NQR_line_MHz": 23.6}}}, "ground_state": {"method": "r²SCAN", "program": "dft", "energy_above_hull_meV_per_atom": 49, "magnetic_order": "none"}, "notes_on_the_results": {"notes": ["By Löwdin's projections, Sb1's p orbital along the axis of Vzz holds 1.24 electrons, and the two across it 1.19 each on average; Sb2's p orbital along the axis of Vzz holds 1.23 electrons, and the two across it 1.20 each on average. These counts move charge from anions to cations, so they compare only between sites with like neighbours, and to about 0.03 electron. In our tests an imbalance of under 0.2 electron followed the gradient poorly.", "At Zr and Ti, a coarser mesh of k-points may change the gradient by up to a quarter, or by 0.04 × 10²¹ V/m² where it is small."]}, "run_times": {"this_property": ["r²SCAN single point with electric field gradients, 2 runs (8 atoms): 28 s (1,024 k-points) and 53 s (2,304 k-points) on 16 vCPUs (AMD EPYC).", "r²SCAN single point (8 atoms, 540 k-points): 24 s on 16 vCPUs (AMD EPYC).", "Together these used 28 vCPU-minutes."]}}